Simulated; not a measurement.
{"formula": "Ti5Ni6Zn", "space_group": "Immm", "property": "relaxed structure and formation energy", "method": {"name": "r²SCAN", "program": "dft", "known_error": "On alloys and other crystals with few anions or none in our tests, it missed measured formation enthalpies by 0.05 eV per atom and volumes by 1.5% on average. Its competing phases and elements may have used any of our builds. Put on one zero, their energies agreed within 0.13 meV per atom in nine of ten, but about one magnetic run in fifty ended in another state."}, "notes": ["A learned potential took the relaxation's first steps, and DFT finished it. No distortion of lower symmetry was looked for, except any that an order of spins or orbitals brings, so the crystal may be unstable against one.", "The hull is built from a list of measured and predicted phases of these elements, in the same method. Most of those were relaxed by a learned potential and then loosely by DFT, which in a few left the potential's cell as it was.", "In our tests the cohesive energies of 22 transition metals missed by 0.4 eV per atom on average, and a compound carries its elements' errors in proportion.", "The states at the Fermi level are averaged over about 0.1 eV.", "A label such as Ti1 counts that element's sites, in the structure's order.", "The formation energy is relative to ω-Ti (lower in r²SCAN than its usual form), ferromagnetic fcc Ni and hcp Zn.", "Our list of phases has no other structure of this formula, so none was compared."], "structure": {"cell": {"a": 4.18, "b": 6.03, "c": 12.545}, "sites": [["Ti", "2a", 0, 0, 0], ["Ti", "4i", 0, 0, 0.347], ["Ti", "4j", 0.5, 0, 0.1706], ["Ni", "4h", 0, 0.2804, 0.5], ["Ni", "8l", 0, 0.2315, 0.18], ["Zn", "2d", 0.5, 0, 0.5]], "relaxed_in": "r²SCAN", "before_relaxation": {"source": "a calculated one from the Alexandria database", "space_group": "Immm", "cell": {"a": 4.22, "b": 6.026, "c": 12.741}, "sites": [["Ti", "2a", 0, 0, 0], ["Ti", "4i", 0, 0, 0.3454], ["Ti", "4j", 0.5, 0, 0.1691], ["Ni", "4h", 0, 0.2776, 0.5], ["Ni", "8l", 0, 0.2344, 0.1799], ["Zn", "2d", 0.5, 0, 0.5]]}}, "values": {"formation_energy_eV_per_atom": -0.358, "energy_above_hull_meV_per_atom": 49, "cohesive_energy_eV_per_atom": 4.76, "band_gap_eV": 0.0, "states_at_fermi_level_per_eV_per_atom": 0.87, "unenhanced_sommerfeld_coefficient_mJ_per_K2_per_mol_of_atoms": 2.06, "density_g_per_cm3": 6.9, "volume_Å3_per_atom": 13.17, "magnetic_order": "none", "dimensions_of_bonding": 3, "is_polar": false, "nearest_neighbours_Å": {"Ti–Ni": 2.47, "Ni–Zn": 2.69}, "neighbours": {"Ti1": "8 Ni (4 at 2.47 and 4 at 2.65 Å), 4 Ti at 2.99 Å and 2 Zn at 3.01 Å", "Ti2": "8 Ni (2 at 2.52, 2 at 2.56 and 4 at 2.67 Å), 2 Zn at 2.84 Å and 4 Ti (2 at 3.02 and 2 at 3.04 Å)", "Ti3": "8 Ni (2 at 2.48 and 6 at 2.52 Å) and 6 Ti (2 at 2.99, 2 at 3.02 and 2 at 3.04 Å)", "Ni1": "6 Ti (2 at 2.47, 2 at 2.52 and 2 at 2.56 Å), 1 Ni at 2.65 Å and 2 Zn at 2.69 Å", "Ni2": "7 Ti at 2.48 to 2.67 Å, 3 Ni (2 at 2.74 and 1 at 2.79 Å) and 1 Zn at 2.78 Å", "Zn": "8 Ni (4 at 2.69 and 4 at 2.78 Å) and 6 Ti (4 at 2.84 and 2 at 3.01 Å)"}, "lowest_mixture_of_other_formulas": [{"formula": "TiNi", "space_group": "Cmcm", "share_of_atoms": 0.583, "formation_energy_eV_per_atom": -0.4, "structure_is_from": "the Materials Project"}, {"formula": "TiNiZn", "space_group": "Cmcm", "share_of_atoms": 0.25, "formation_energy_eV_per_atom": -0.384, "structure_is_from": "Alexandria"}, {"formula": "TiNi3", "space_group": "P6_3/mmc", "share_of_atoms": 0.167, "formation_energy_eV_per_atom": -0.465, "structure_is_from": "the Materials Project"}], "energy_above_that_mixture_meV_per_atom": 49}, "notes_on_the_results": {"notes": ["No lower state came from starting with parallel or opposed spins."]}, "run_times": {"relaxation_and_ground_state": ["The learned potential PET-OMat, first guess at the structure, which DFT may not use (12 atoms): 11 s on 4 vCPUs (AMD EPYC).", "r²SCAN single point, 17 runs (12 atoms): from 7 s (192 k-points, light settings) to 24 s (192 k-points, spin-polarised, light settings) on 4 vCPUs, summing to 4.5 min.", "r²SCAN single point, 4 runs (spin-polarised, light settings): from 11 s (24 atoms, 96 k-points) to 26 s (12 atoms, 192 k-points) on 16 vCPUs, summing to 81 s.", "r²SCAN relaxation, 2 runs (12 atoms): 9 s (243 k-points, 6 steps) and 37 s (540 k-points, 4 steps) on 16 vCPUs.", "r²SCAN single point with band energies (12 atoms, 320 k-points, bands at 235 k-points): 22 s on 16 vCPUs (Intel Xeon).", "Together these used 58 vCPU-minutes."]}}